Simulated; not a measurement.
{"formula": "ScMn3C2", "space_group": "Amm2", "property": "magnetocrystalline anisotropy and orbital moments", "method": {"name": "r²SCAN with spin–orbit coupling, in the projected form, by second variation, summed by tetrahedra, without the spins' canting", "program": "dft", "known_error": "On 20 ferromagnetic metals in our tests, given their measured structures and orders, it had the measured easy direction for 16 and the anisotropy constant within a factor of two for 10, but another order can reverse its sign. r²SCAN has no unique form for spins that can tilt. On 60 random magnets with small cells, in the DFT code but with smearing, older PAW data and coarser k-meshes, the spin–orbit part in its multicollinear form, which we trust less, differed from the projected form's by a median of 21%, and had the other sign for 6."}, "notes": ["The anisotropy field is 2K/M, the magnetic hardness is √(K/μ₀M²), and the bound on the energy product is for a coercivity as large as that field.", "The anisotropy is for 0 K, and includes the dipolar energy. We haven't tested the orbital moments against measurements.", "An element's sites are numbered as they come in the structure.", "The remaining notes are on the crystal's structure and ground state.", "r²SCAN can give a metal moments that are too large, or that the real one lacks, and can choose the wrong order."], "values": {"anisotropy_constant_MJ_per_m3": 0.72, "anisotropy_energy_meV_per_magnetic_atom": 0.11, "easy_axis": "c", "hard_axis": "b", "direction_is_clear_of_the_k_point_error": true, "anisotropy_field_T": 1.6, "magnetic_hardness_parameter": 0.84, "bound_on_the_energy_product_kJ_per_m3": 256, "spin_magnetisation_T": 1.13, "orbital_moments_μB": {"spins along c": {"Sc": -0.001, "Mn1": 0.015, "Mn2": 0.017}, "spins along a": {"Sc": -0.003, "Mn1": 0.013, "Mn2": 0.012}}}, "structure": {"cell": {"a": 2.992, "b": 6.404, "c": 7.335}, "sites": [["Sc", "2a", 0, 0, 0], ["Mn", "2a", 0, 0, 0.4066], ["Mn", "4e", 0.5, 0.1964, 0.7127], ["C", "2a", 0, 0, 0.6821], ["C", "2b", 0.5, 0, 0.2337]], "relaxed_in": "r²SCAN", "starting_structure": "a calculated one from the Alexandria database"}, "ground_state": {"method": "r²SCAN", "program": "dft", "energy_above_hull_meV_per_atom": 92, "magnetic_order": "ferromagnetic"}, "notes_on_the_results": {"notes": ["Spin–orbit coupling is added to the collinear state by second variation. In r²SCAN the spin moments within atomic spheres are Sc −0.20, Mn1 2.53, Mn2 2.25, C1 −0.24, C2 −0.20 μB.", "The easiest direction is c. Spins along a cost 0.105 meV per magnetic atom more, and along b, the hardest, 0.130. The barrier between the first two is K = 0.72 MJ/m³, to within about 0.03 from the k-points and how they are summed.", "In meV per magnetic atom, the energy along a less that along c is made of +0.118 from spin–orbit coupling in second variation with smearing, +0.003 from removing the smearing and −0.016 from the dipolar fields between the atoms (without a sample's shape). Half the change in each element's spin–orbit energy is Sc −0.001, Mn +0.118, C +0.001. That splits what two elements cause together equally between them, and would add up to the first part if second order were exact.", "Orbital moments are means over a site's atoms, projected on orthogonalised (Löwdin) atomic orbitals, in second variation, and positive where parallel to the atom's spin.", "The dipolar part is summed over the spin density of the run without spin–orbit coupling. It leaves out each atom's field on itself, taking an atom to be all the points that lie nearest to it. With touching spheres as the atoms, it would be −0.013 meV per magnetic atom, in place of −0.016.", "In its projected form, r²SCAN sees the spin density only along the direction that is being tested, so a tilt of the spins away from that direction has no exchange field. Symmetry lets the spins cant when they lie along some of these directions. The projected form leaves out the energy of that canting, which can exceed the whole anisotropy, and reverse its sign.", "The finest k-mesh has 5,488 points. The directions' energies are summed on it by tetrahedra, which have no smearing but converge more slowly with the k-mesh. The density, the spin and orbital moments and the elements' shares have a Gaussian smearing of 0.1 eV. The PAW data and the cutoff, of 528 eV, are the defaults of the DFT code."]}, "run_times": {"this_property": ["r²SCAN single point (6 atoms, 686 k-points, spin-polarised): 21 s on 4 vCPUs (Intel Xeon).", "NumPy and SciPy, dipolar sum over the spin density: 2 s on 4 vCPUs (Intel Xeon).", "r²SCAN single point with force-theorem magnetic anisotropy, continued from the converged state (6 atoms, 686 k-points, 5,488-point k-mesh for the non-self-consistent bands, spin-polarised): 3.3 min on 4 vCPUs (Intel Xeon).", "Together these used 15 vCPU-minutes."]}}